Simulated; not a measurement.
{"formula": "ScSeS", "space_group": "P-1", "property": "lattice thermal conductivity", "of": {"temperature_K": 600}, "method": {"name": "the phonons' Boltzmann equation with three-phonon, four-phonon and isotope scattering, and wave-like tunnelling between branches, on forces from r²SCAN", "program": "The DFT code, phono3py 4.13 and FourPhonon 1.3, with our own scripts for the force constants", "known_error": "In our test of r²SCAN near 300 K on 7 crystals with such strongly damped phonons, it was typically a factor of 1.4 from the measured value, and mostly too low."}, "notes": ["Se and S are ordered here on sites with like surroundings, over which a real sample may mix them at random. The conductivity is the ordered model's. Scattering by disorder is left out, so the disordered alloy's may be several times lower, above all where it mixes unlike masses.", "The conductivity is a mean over directions, for the perfect lattice as it is at 0 K, whether or not that survives to this temperature.", "The force constants were fitted to the forces in 244 randomly displaced supercells, with Born charges found by perturbation theory with r²SCAN.", "The strongest bonds set the cubic forces' share, which says little of a loosely held atom.", "The carriers' medians are weighted by the heat that each mode carries, and that of the free path needn't be the product of the other two. These medians follow whichever modes still carry the heat, so more scattering can raise them.", "Branches are counted from the lowest at each wavevector.", "The phonons' mesh has 1,989 wavevectors, and a listed mode's share of the heat is that of all its equivalent wavevectors together. The modes nearest Γ also stand for the longer waves that the mesh misses, so their shares, and those of the lowest frequencies, depend on the mesh.", "Tunnelling between branches is in the conductivity, and is left out of the shares of the heat and of the medians.", "The grains' walls are taken to scatter every phonon. The values by axis within one grain have the bulk crystal's tunnelling.", "Wavevectors q are in the reciprocal axes of the conventional cell.", "The remaining notes are on the crystal's structure and ground state.", "The gap in r²SCAN is typically 20 to 30% too narrow, by our tests."], "caution": "Some of these results are doubtful; see the notes after them.", "values": {"conductivity_W_per_m_K": 1.4, "conductivity_by_axis_W_per_m_K": {"a": 1.6, "b": 1.6, "c": 1.3}, "principal_conductivities_W_per_m_K": [1.1, 1.5, 1.7], "isotopically_pure_conductivity_W_per_m_K": 1.4, "conductivity_in_100_nm_grains_W_per_m_K": 1.3, "conductivity_by_axis_within_one_100_nm_grain_W_per_m_K": {"a": 1.3, "b": 1.4, "c": 1.1}, "frequency_below_which_heat_is_carried_in_100_nm_grains_cm-1": {"50%": 67, "90%": 241}, "percent_of_heat_by_the_lowest_three_branches_in_100_nm_grains": 64, "lattice_thermal_diffusivity_mm2_per_s": 0.75, "isochoric_heat_capacity_MJ_per_m3_K": 1.89, "heat_carriers": {"median_free_path_nm": 5.8, "median_speed_km_per_s": 2.4, "median_lifetime_ps": 2.4, "percent_of_heat_capacity_that_carries_half_the_heat": 1.7}, "frequency_below_which_heat_is_carried_cm-1": {"50%": 59, "90%": 209}, "percent_of_heat_by_frequency_cm-1": {"0 to 50": 41, "50 to 100": 33, "100 to 150": 10, "150 to 200": 6, "200 to 250": 3, "250 to 300": 4, "over 300": 3}, "percent_of_heat_by_branch": {"1": 20, "2": 28, "3": 21, "4": 5, "5": 3, "6": 3, "7 to 18": 21}, "modes_that_carry_the_most_heat": [{"branch": 3, "at": "q = (1/17, 0, 0)", "equivalent_wavevectors": 2, "frequency_cm-1": 25, "speed_km_per_s": 4.8, "lifetime_ps": 18, "percent_of_heat": 2.1}, {"branch": 2, "at": "q = (1/17, 0, 0)", "equivalent_wavevectors": 2, "frequency_cm-1": 15, "speed_km_per_s": 2.9, "lifetime_ps": 50, "percent_of_heat": 2.1}, {"branch": 2, "at": "q = (1/17, 0, 1/9)", "equivalent_wavevectors": 2, "frequency_cm-1": 22, "speed_km_per_s": 3.1, "lifetime_ps": 34, "percent_of_heat": 1.6}, {"branch": 3, "at": "q = (0, 0, 1/9)", "equivalent_wavevectors": 2, "frequency_cm-1": 31, "speed_km_per_s": 5.5, "lifetime_ps": 10, "percent_of_heat": 1.6}, {"branch": 2, "at": "q = (0, 1/13, 0)", "equivalent_wavevectors": 2, "frequency_cm-1": 16, "speed_km_per_s": 3.2, "lifetime_ps": 29, "percent_of_heat": 1.5}, {"branch": 3, "at": "q = (0, 1/13, 0)", "equivalent_wavevectors": 2, "frequency_cm-1": 30, "speed_km_per_s": 5.5, "lifetime_ps": 8.5, "percent_of_heat": 1.3}, {"branch": 3, "at": "q = (1/17, 1/13, 0)", "equivalent_wavevectors": 2, "frequency_cm-1": 38, "speed_km_per_s": 4.8, "lifetime_ps": 10, "percent_of_heat": 1.0}, {"branch": 2, "at": "q = (−1/17, 1/13, 1/9)", "equivalent_wavevectors": 2, "frequency_cm-1": 28, "speed_km_per_s": 3.2, "lifetime_ps": 23, "percent_of_heat": 0.9}], "heat_capacity_weighted_anharmonic_linewidth_percent_of_frequency": 6.0, "cubic_forces_at_classical_thermal_displacements_percent_of_harmonic": 26, "four_phonon_percent_of_heat_carrying_phonons_scattering": 14, "tunnelling_percent_of_conductivity": 17}, "structure": {"cell": {"a": 3.892, "b": 5.166, "c": 6.981, "alpha": 70.28, "beta": 77.33, "gamma": 87.69}, "sites": [["Sc", "2i", 0.2078, 0.1741, 0.1787], ["Se", "2i", 0.3939, 0.7741, 0.5253], ["S", "2i", 0.2039, 0.7188, 0.0767]], "relaxed_in": "r²SCAN", "starting_structure": "a calculated one from the Alexandria database"}, "ground_state": {"method": "r²SCAN", "program": "dft", "energy_above_hull_meV_per_atom": 67, "magnetic_order": "none"}, "notes_on_the_results": {"notes": ["The direction of the lowest principal value lies 24° from the normal to a and b.", "The conductivity would be 15% higher without four-phonon scattering, and 1% lower in the relaxation-time approximation.", "Our own correction for the longest sound waves, which phono3py's mesh samples poorly, gives 8% of the conductivity.", "Tunnelling isn't calculated again for the mean values without four-phonon scattering, with one isotope of each element and in grains, but is held at 0.24 W/(m K).", "By the fitted force constants, the lowest optical mode at Γ is 87 cm⁻¹, with 49% of its kinetic energy on Se, 32% on Sc and 18% on S; and the lowest mode of the waves that double the cell, at q = (0, 0, 1/2), is 50 cm⁻¹, with 55% of its kinetic energy on Sc, 34% on S and 12% on Se.", "At 600 K its phonons are strongly damped. Heat then also shifts their frequencies, which is left out, and can change the value by a third or more.", "A separate calculation of its harmonic spectrum, by frozen waves, found no imaginary mode at its own wavevectors."]}, "run_times": {"this_property": ["Drawing of randomly displaced supercells: 1 s on 4 vCPUs (Intel Xeon).", "r²SCAN single point, 224 runs: from 10 s (18 atoms, 18 k-points) to 37 s (30 atoms, 12 k-points) on 4 vCPUs (AMD EPYC), summing to 79 min.", "r²SCAN single point, 24 runs: from 8 s (18 atoms, 48 k-points) to 18 s (30 atoms, 3×3×3 k-mesh) on 16 vCPUs (AMD EPYC), summing to 5.0 min.", "r²SCAN DFPT permittivity and Born charges with their ground state (6 atoms, 200 k-points, 693-point k-mesh for the density and further k-points of its own for the field's response): 1.9 min on 16 vCPUs (AMD EPYC).", "phono3py and FourPhonon, phonon Boltzmann transport with three-phonon scattering and randomly sampled four-phonon processes, after a fit of force constants to given forces (6 atoms, 1,989 three-phonon q-points): 9.8 min on 16 vCPUs (AMD EPYC).", "Together these used 9.7 vCPU-hours."]}}